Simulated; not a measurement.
{"formula": "ZrRu2IrB", "space_group": "P4/mmm", "property": "Bader charges", "method": {"name": "r²SCAN, with Bader's analysis of the density", "program": "our DFT code", "known_error": "In our tests on over 100 crystals, our DFT code's and VASP's mean charges of an element differed by 0.01 e in the median, and by about 0.3 e at most, in perchlorates, where our DFT code's match a calculation with all the electrons."}, "notes": ["A Bader charge is not an oxidation state: in a salt it's usually smaller, and in an alloy it also counts how the atoms share the space.", "Our own script averages the atoms' charges, and gives any maximum of the density on a bond between two like atoms of a non-metal or metalloid to those atoms.", "Electrons between the atoms, as in an electride, count as an atom's unless the density has a maximum there.", "The values leave out spin–orbit coupling."], "structure": {"cell": {"a": 4.125, "c": 4.08}, "sites": [["Zr", "1a", 0, 0, 0], ["Ru", "2e", 0, 0.5, 0.5], ["Ir", "1c", 0.5, 0.5, 0], ["B", "1d", 0.5, 0.5, 0.5]], "relaxed_in": "r²SCAN", "starting_structure": "a calculated one from the Alexandria database"}, "values": {"mean_charges_e": {"Zr": 1.84, "Ru": -0.38, "Ir": -0.95, "B": -0.13}, "mean_basin_volumes_Å3": {"Zr": 12.4, "Ru": 16.2, "Ir": 18.7, "B": 6.0}}, "ground_state": {"method": "r²SCAN", "program": "our DFT code", "energy_above_hull_meV_per_atom": 0, "magnetic_order": "none"}, "run_times": {"this_property": ["Our DFT code, r²SCAN single point with Bader charges (5 atoms, 1,296 k-points): 29 s on 4 vCPUs (AMD EPYC)."]}}